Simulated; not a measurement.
{"material": "amorphous B₀.₉Sc₀.₁O₁.₅ on GaN", "family": "amorphous insulators on GaN and silicon carbide", "design": {"channel": "GaN", "host": "B", "guest": "Sc", "share": 0.1, "nitrogen": 0}, "what": "one periodic stack of amorphous B₀.₉Sc₀.₁O₁.₅ and GaN(0001), with two interfaces", "formula": "Ga120Sc5B49H18N120O90", "method": "Quenched from the melt with the learned potential PET-MAD, and partly relaxed in r²SCAN with the channel's inner planes held. The barriers use this stack's line-up, HSE06 edges for the channel, and dielectric-dependent PBE0 edges for the vibrating glass. The channel is two mirrored halves, whose backs are capped with hydrogen and face each other across a gap.", "check_against_measurements": {"summary": "Barriers for holes were compared with 18 photoemission values from three groups, mostly of simple oxides on GaN. A change of insulator within one group's values was 0.63 eV off, against 1.03 eV for predicting no change, but among the metal oxides alone it was hardly better than predicting no change. Barriers for electrons failed the same check (1.6 eV off, no better than no change), and oxynitrides, the interface's own dipole and the other properties are unchecked.", "properties": {"barrier for holes": {"bar": "missed, with an error in a change of 0.63 eV, where 0.5 was allowed and predicting no change gives 1.03", "least_change_taken_as_resolved": "0.65 eV"}}, "failed": {"barrier for electrons": "an error in a change of 1.63 eV, against a bar of 0.50 and 1.60 for predicting no change"}}, "known_limit": "Against 12 measured cases on GaN and SiC, ten of this method's conduction edges were within about 0.8 eV, as often high as low. MgO's was about 3 eV too low, and that of an oxide of Al and Ti 1.5 eV too high. So a change in the barrier for electrons between insulators was no better than predicting none.", "caveats": ["By our own rule, a cell is partly crystallised if its cations' strongest Bragg peak is over half a perfect crystal's. Glassy ones have 0.15 to 0.4 of it, and some lie between.", "The hybrid's gaps of these glasses can miss those of real films by about 2 eV either way. Silica's is 9.9 eV against a measured 8.9 (Afanas'ev and Stesmans, 2000), and MgO's barriers on GaN are 2.3 eV for holes and 0.1 for electrons, against a measured 1.2 and 2.8 (Supardan and colleagues, 2019)."], "quench_ps": 13.8, "partly_crystallised": false, "strongest_bragg_peak_of_the_cations": 0.134, "barriers_ev": {"electrons": 6.08, "holes": 0.666}, "r2scan_gap_at_one_k_point_ev": 0.099, "largest_force_left_ev_angstrom": 0.075, "structure_from_learned_potential": {"lattice_angstrom": [[9.567, 5.524, 0.0], [-9.567, 5.524, 0.0], [0.0, 0.0, 48.419]], "sites_fractional": [["Ga", 0.004, 0.5004, 0.5743], ["Ga", 0.166, 0.8236, 0.5823], ["Ga", 0.0025, 0.0007, 0.5817], ["Ga", 0.1669, 0.3283, 0.579], ["Ga", 0.3337, 0.6629, 0.5777], ["Ga", 0.3321, 0.1658, 0.5778], ["Ga", 0.4934, 0.5018, 0.5789], ["Ga", 0.6782, 0.8337, 0.5796], ["Ga", 0.4975, 0.0016, 0.5816], ["Ga", 0.6674, 0.3354, 0.5768], ["Ga", 0.8287, 0.6656, 0.5788], ["Ga", 0.8308, 0.1666, 0.5782], ["N", 0.1695, 0.6649, 0.5645], ["N", 0.3286, 0.9941, 0.5674], ["N", 0.1661, 0.1638, 0.5643], ["N", 0.3278, 0.496, 0.5648], ["N", 0.5054, 0.8357, 0.5691], ["N", 0.4991, 0.336, 0.5659], ["N", 0.6633, 0.662, 0.565], ["N", 0.8386, 0.004, 0.5661], ["N", 0.6611, 0.1648, 0.566], ["N", 0.8378, 0.5024, 0.566], ["N", 0.0006, 0.8299, 0.5687], ["N", 0.0012, 0.3327, 0.5662], ["Ga", 0.1678, 0.6678, 0.5247], ["Ga", 0.3323, 0.9988, 0.5265], ["Ga", 0.1661, 0.1659, 0.5253], ["Ga", 0.3324, 0.4988, 0.5251], ["Ga", 0.5018, 0.8346, 0.5267], ["Ga", 0.4989, 0.3339, 0.5256], ["Ga", 0.6659, 0.6659, 0.5253], ["Ga", 0.8351, 0.0004, 0.526], ["Ga", 0.6653, 0.1655, 0.5257], ["Ga", 0.8335, 0.5009, 0.5249], ["Ga", 0.0011, 0.834, 0.527], ["Ga", 0.0008, 0.3324, 0.5252], ["N", 0.0, 0.5, 0.5126], ["N", 0.1667, 0.8333, 0.5126], ["N", 0.0, 0.0, 0.5126], ["N", 0.1667, 0.3333, 0.5126], ["N", 0.3333, 0.6667, 0.5126], ["N", 0.3333, 0.1667, 0.5126], ["N", 0.5, 0.5, 0.5126], ["N", 0.6667, 0.8333, 0.5126], ["N", 0.5, 0.0, 0.5126], ["N", 0.6667, 0.3333, 0.5126], ["N", 0.8333, 0.6667, 0.5126], ["N", 0.8333, 0.1667, 0.5126], ["Ga", 0.0, 0.5, 0.4722], ["Ga", 0.1667, 0.8333, 0.4722], ["Ga", 0.0, 0.0, 0.4722], ["Ga", 0.1667, 0.3333, 0.4722], ["Ga", 0.3333, 0.6667, 0.4722], ["Ga", 0.3333, 0.1667, 0.4722], ["Ga", 0.5, 0.5, 0.4722], ["Ga", 0.6667, 0.8333, 0.4722], ["Ga", 0.5, 0.0, 0.4722], ["Ga", 0.6667, 0.3333, 0.4722], ["Ga", 0.8333, 0.6667, 0.4722], ["Ga", 0.8333, 0.1667, 0.4722], ["N", 0.1667, 0.6667, 0.459], ["N", 0.3333, 1.0, 0.459], ["N", 0.1667, 0.1667, 0.459], ["N", 0.3333, 0.5, 0.459], ["N", 0.5, 0.8333, 0.459], ["N", 0.5, 0.3333, 0.459], ["N", 0.6667, 0.6667, 0.459], ["N", 0.8333, 1.0, 0.459], ["N", 0.6667, 0.1667, 0.459], ["N", 0.8333, 0.5, 0.459], ["N", 0.0, 0.8333, 0.459], ["N", 1.0, 0.3333, 0.459], ["Ga", 0.1667, 0.6667, 0.4186], ["Ga", 0.3333, 1.0, 0.4186], ["Ga", 0.1667, 0.1667, 0.4186], ["Ga", 0.3333, 0.5, 0.4186], ["Ga", 0.5, 0.8333, 0.4186], ["Ga", 0.5, 0.3333, 0.4186], ["Ga", 0.6667, 0.6667, 0.4186], ["Ga", 0.8333, 1.0, 0.4186], ["Ga", 0.6667, 0.1667, 0.4186], ["Ga", 0.8333, 0.5, 0.4186], ["Ga", 0.0, 0.8333, 0.4186], ["Ga", 1.0, 0.3333, 0.4186], ["N", 0.0, 0.5, 0.4053], ["N", 0.1667, 0.8333, 0.4053], ["N", 0.0, 0.0, 0.4053], ["N", 0.1667, 0.3333, 0.4053], ["N", 0.3333, 0.6667, 0.4053], ["N", 0.3333, 0.1667, 0.4053], ["N", 0.5, 0.5, 0.4053], ["N", 0.6667, 0.8333, 0.4053], ["N", 0.5, 0.0, 0.4053], ["N", 0.6667, 0.3333, 0.4053], ["N", 0.8333, 0.6667, 0.4053], ["N", 0.8333, 0.1667, 0.4053], ["Ga", 0.0, 0.5, 0.3649], ["Ga", 0.1667, 0.8333, 0.3649], ["Ga", 0.0, 0.0, 0.3649], ["Ga", 0.1667, 0.3333, 0.3649], ["Ga", 0.3333, 0.6667, 0.3649], ["Ga", 0.3333, 0.1667, 0.3649], ["Ga", 0.5, 0.5, 0.3649], ["Ga", 0.6667, 0.8333, 0.3649], ["Ga", 0.5, 0.0, 0.3649], ["Ga", 0.6667, 0.3333, 0.3649], ["Ga", 0.8333, 0.6667, 0.3649], ["Ga", 0.8333, 0.1667, 0.3649], ["N", 0.1667, 0.6667, 0.3517], ["N", 0.3333, 1.0, 0.3517], ["N", 0.1667, 0.1667, 0.3517], ["N", 0.3333, 0.5, 0.3517], ["N", 0.5, 0.8333, 0.3517], ["N", 0.5, 0.3333, 0.3517], ["N", 0.6667, 0.6667, 0.3517], ["N", 0.8333, 1.0, 0.3517], ["N", 0.6667, 0.1667, 0.3517], ["N", 0.8333, 0.5, 0.3517], ["N", 0.0, 0.8333, 0.3517], ["N", 1.0, 0.3333, 0.3517], ["H", 0.3333, 1.0, 0.3306], ["H", 0.1667, 0.1667, 0.3306], ["H", 0.3333, 0.5, 0.3306], ["H", 0.5, 0.8333, 0.3306], ["H", 0.6667, 0.6667, 0.3306], ["H", 0.6667, 0.1667, 0.3306], ["H", 0.8333, 0.5, 0.3306], ["H", 0.0, 0.8333, 0.3306], ["H", 1.0, 0.3333, 0.3306], ["Ga", 0.0011, 0.4979, 0.0031], ["Ga", 0.1654, 0.8281, 0.001], ["Ga", 0.9975, 0.9947, 0.9978], ["Ga", 0.1621, 0.3368, 0.9991], ["Ga", 0.3506, 0.6645, 0.9999], ["Ga", 0.3351, 0.167, 0.9989], ["Ga", 0.4994, 0.5098, 0.0016], ["Ga", 0.672, 0.8349, 0.0019], ["Ga", 0.4939, 0.9888, 0.0003], ["Ga", 0.6665, 0.3318, 0.0006], ["Ga", 0.8344, 0.6652, 0.0017], ["Ga", 0.8309, 0.1664, 0.0011], ["N", 0.1764, 0.665, 0.0117], ["N", 0.3304, 0.9975, 0.0126], ["N", 0.1643, 0.1663, 0.0101], ["N", 0.3287, 0.4932, 0.0149], ["N", 0.5059, 0.8311, 0.015], ["N", 0.5002, 0.3382, 0.0116], ["N", 0.6712, 0.6677, 0.0143], ["N", 0.8373, 0.0018, 0.0131], ["N", 0.6589, 0.1606, 0.0125], ["N", 0.8345, 0.4985, 0.0152], ["N", 0.0012, 0.8325, 0.0133], ["N", 0.9972, 0.3316, 0.0145], ["Ga", 0.1688, 0.6667, 0.0535], ["Ga", 0.3332, 1.0, 0.0534], ["Ga", 0.166, 0.1667, 0.0524], ["Ga", 0.3323, 0.4991, 0.0544], ["Ga", 0.5005, 0.8329, 0.0546], ["Ga", 0.5, 0.3341, 0.0532], ["Ga", 0.6673, 0.6667, 0.0544], ["Ga", 0.8344, 0.0003, 0.0536], ["Ga", 0.6656, 0.1657, 0.0535], ["Ga", 0.8332, 0.4998, 0.0547], ["Ga", 0.0, 0.8337, 0.0538], ["Ga", 0.0001, 0.333, 0.0543], ["N", 0.0, 0.5, 0.0669], ["N", 0.1667, 0.8333, 0.0669], ["N", 0.0, 0.0, 0.0669], ["N", 0.1667, 0.3333, 0.0669], ["N", 0.3333, 0.6667, 0.0669], ["N", 0.3333, 0.1667, 0.0669], ["N", 0.5, 0.5, 0.0669], ["N", 0.6667, 0.8333, 0.0669], ["N", 0.5, 0.0, 0.0669], ["N", 0.6667, 0.3333, 0.0669], ["N", 0.8333, 0.6667, 0.0669], ["N", 0.8333, 0.1667, 0.0669], ["Ga", 0.0, 0.5, 0.1073], ["Ga", 0.1667, 0.8333, 0.1073], ["Ga", 0.0, 0.0, 0.1073], ["Ga", 0.1667, 0.3333, 0.1073], ["Ga", 0.3333, 0.6667, 0.1073], ["Ga", 0.3333, 0.1667, 0.1073], ["Ga", 0.5, 0.5, 0.1073], ["Ga", 0.6667, 0.8333, 0.1073], ["Ga", 0.5, 0.0, 0.1073], ["Ga", 0.6667, 0.3333, 0.1073], ["Ga", 0.8333, 0.6667, 0.1073], ["Ga", 0.8333, 0.1667, 0.1073], ["N", 0.1667, 0.6667, 0.1205], ["N", 0.3333, 1.0, 0.1205], ["N", 0.1667, 0.1667, 0.1205], ["N", 0.3333, 0.5, 0.1205], ["N", 0.5, 0.8333, 0.1205], ["N", 0.5, 0.3333, 0.1205], ["N", 0.6667, 0.6667, 0.1205], ["N", 0.8333, 1.0, 0.1205], ["N", 0.6667, 0.1667, 0.1205], ["N", 0.8333, 0.5, 0.1205], ["N", 0.0, 0.8333, 0.1205], ["N", 1.0, 0.3333, 0.1205], ["Ga", 0.1667, 0.6667, 0.1609], ["Ga", 0.3333, 1.0, 0.1609], ["Ga", 0.1667, 0.1667, 0.1609], ["Ga", 0.3333, 0.5, 0.1609], ["Ga", 0.5, 0.8333, 0.1609], ["Ga", 0.5, 0.3333, 0.1609], ["Ga", 0.6667, 0.6667, 0.1609], ["Ga", 0.8333, 1.0, 0.1609], ["Ga", 0.6667, 0.1667, 0.1609], ["Ga", 0.8333, 0.5, 0.1609], ["Ga", 0.0, 0.8333, 0.1609], ["Ga", 1.0, 0.3333, 0.1609], ["N", 0.0, 0.5, 0.1741], ["N", 0.1667, 0.8333, 0.1741], ["N", 0.0, 0.0, 0.1741], ["N", 0.1667, 0.3333, 0.1741], ["N", 0.3333, 0.6667, 0.1741], ["N", 0.3333, 0.1667, 0.1741], ["N", 0.5, 0.5, 0.1741], ["N", 0.6667, 0.8333, 0.1741], ["N", 0.5, 0.0, 0.1741], ["N", 0.6667, 0.3333, 0.1741], ["N", 0.8333, 0.6667, 0.1741], ["N", 0.8333, 0.1667, 0.1741], ["Ga", 0.0, 0.5, 0.2146], ["Ga", 0.1667, 0.8333, 0.2146], ["Ga", 0.0, 0.0, 0.2146], ["Ga", 0.1667, 0.3333, 0.2146], ["Ga", 0.3333, 0.6667, 0.2146], ["Ga", 0.3333, 0.1667, 0.2146], ["Ga", 0.5, 0.5, 0.2146], ["Ga", 0.6667, 0.8333, 0.2146], ["Ga", 0.5, 0.0, 0.2146], ["Ga", 0.6667, 0.3333, 0.2146], ["Ga", 0.8333, 0.6667, 0.2146], ["Ga", 0.8333, 0.1667, 0.2146], ["N", 0.1667, 0.6667, 0.2278], ["N", 0.3333, 1.0, 0.2278], ["N", 0.1667, 0.1667, 0.2278], ["N", 0.3333, 0.5, 0.2278], ["N", 0.5, 0.8333, 0.2278], ["N", 0.5, 0.3333, 0.2278], ["N", 0.6667, 0.6667, 0.2278], ["N", 0.8333, 1.0, 0.2278], ["N", 0.6667, 0.1667, 0.2278], ["N", 0.8333, 0.5, 0.2278], ["N", 0.0, 0.8333, 0.2278], ["N", 1.0, 0.3333, 0.2278], ["H", 0.3333, 1.0, 0.2488], ["H", 0.1667, 0.1667, 0.2488], ["H", 0.3333, 0.5, 0.2488], ["H", 0.5, 0.8333, 0.2488], ["H", 0.6667, 0.6667, 0.2488], ["H", 0.6667, 0.1667, 0.2488], ["H", 0.8333, 0.5, 0.2488], ["H", 0.0, 0.8333, 0.2488], ["H", 1.0, 0.3333, 0.2488], ["B", 0.6286, 0.0147, 0.8397], ["O", 0.2632, 0.7371, 0.8989], ["O", 0.2463, 0.0382, 0.9213], ["O", 0.4393, 0.1574, 0.7064], ["B", 0.8619, 0.0528, 0.7132], ["B", 0.0787, 0.4644, 0.6558], ["O", 0.0159, 0.2778, 0.9288], ["O", 0.7557, 0.7666, 0.8328], ["B", 0.8799, 0.8161, 0.8181], ["O", 0.7133, 0.371, 0.9636], ["B", 0.1588, 0.6326, 0.9131], ["O", 0.3797, 0.2995, 0.8311], ["B", 0.4129, 0.9946, 0.8579], ["O", 0.2637, 0.8797, 0.7904], ["O", 0.8423, 0.6063, 0.7775], ["O", 0.2797, 0.5323, 0.8015], ["O", 0.9313, 0.4939, 0.7485], ["O", 0.7787, 0.9293, 0.6999], ["O", 0.7058, 0.7193, 0.656], ["O", 0.7263, 0.6318, 0.8921], ["B", 0.6782, 0.5258, 0.873], ["B", 0.3584, 0.0914, 0.9402], ["B", 0.386, 0.4258, 0.7612], ["B", 0.7109, 0.699, 0.9132], ["Sc", 0.3741, 0.7374, 0.6885], ["O", 0.2446, 0.6771, 0.7174], ["O", 0.4778, 0.5479, 0.6152], ["O", 0.3496, 0.1625, 0.9616], ["O", 0.4838, 0.8629, 0.9204], ["O", 0.9012, 0.1794, 0.658], ["O", 0.4608, 0.0589, 0.9352], ["O", 0.104, 0.9, 0.8875], ["O", 0.6584, 0.8302, 0.742], ["O", 0.6826, 0.9723, 0.7797], ["O", 0.9863, 0.3974, 0.634], ["B", 0.7468, 0.7364, 0.6305], ["O", 0.8302, 0.8197, 0.9221], ["O", 0.1624, 0.5217, 0.9233], ["B", 0.4231, 0.6729, 0.8542], ["O", 0.1706, 0.421, 0.9654], ["B", 0.3098, 0.1737, 0.8162], ["O", 0.3886, 0.0436, 0.6623], ["O", 0.5532, 0.716, 0.7005], ["O", 0.9836, 0.5519, 0.807], ["O", 0.9343, 0.7268, 0.8193], ["O", 0.7293, 0.4982, 0.7354], ["B", 0.6644, 0.8125, 0.8369], ["O", 0.4717, 0.0346, 0.619], ["O", 0.792, 0.2648, 0.7094], ["Sc", 0.9066, 0.3068, 0.7481], ["O", 0.8506, 0.1973, 0.9648], ["B", 0.511, 0.364, 0.8412], ["O", 0.778, 0.6265, 0.6178], ["O", 0.1701, 0.2906, 0.6161], ["O", 0.9665, 0.5289, 0.9639], ["O", 0.3727, 0.5409, 0.7579], ["O", 0.9781, 0.1681, 0.7026], ["B", 0.9654, 0.4474, 0.8242], ["O", 0.3323, 0.9149, 0.8365], ["O", 0.313, 0.6337, 0.6162], ["Sc", 0.5493, 0.5585, 0.6753], ["O", 0.2347, 0.6503, 0.7663], ["B", 0.2139, 0.5149, 0.8258], ["O", 0.668, 0.3715, 0.614], ["O", 0.8268, 0.071, 0.7396], ["O", 0.1706, 0.8043, 0.746], ["B", 0.9001, 0.2505, 0.6349], ["O", 0.2873, 0.5785, 0.8497], ["B", 0.1121, 0.4027, 0.9399], ["B", 0.4618, 0.9374, 0.9405], ["B", 0.2152, 0.7083, 0.7429], ["O", 0.7021, 0.9463, 0.8439], ["O", 0.4021, 0.2973, 0.6725], ["B", 0.4245, 0.0427, 0.6912], ["O", 0.0923, 0.3418, 0.7579], ["O", 0.7682, 0.8364, 0.612], ["O", 0.9622, 0.9429, 0.9603], ["B", 0.9196, 0.6278, 0.801], ["B", 0.3256, 0.9692, 0.8112], ["O", 0.2791, 0.2954, 0.7658], ["B", 0.7043, 0.0979, 0.7912], ["B", 0.2861, 0.5678, 0.774], ["O", 0.6565, 0.233, 0.6659], ["O", 0.4453, 0.8903, 0.9671], ["O", 0.5199, 0.4439, 0.76], ["O", 0.0442, 0.1231, 0.7748], ["B", 0.4463, 0.2794, 0.6973], ["O", 0.7704, 0.4818, 0.8668], ["O", 0.5466, 0.0217, 0.861], ["O", 0.1655, 0.6056, 0.6556], ["Sc", 0.0377, 0.8622, 0.9253], ["B", 0.4054, 0.7767, 0.8993], ["B", 0.1888, 0.177, 0.6182], ["O", 0.6994, 0.8298, 0.9622], ["O", 0.0826, 0.0421, 0.6165], ["B", 0.904, 0.1687, 0.9424], ["B", 0.8169, 0.501, 0.962], ["B", 0.1354, 0.2526, 0.7662], ["O", 0.3564, 0.8238, 0.6476], ["O", 0.481, 0.6269, 0.9719], ["B", 0.05, 0.6591, 0.9512], ["O", 0.0803, 0.3872, 0.6781], ["O", 0.5477, 0.4657, 0.8618], ["B", 0.9883, 0.2449, 0.6796], ["B", 0.7248, 0.9575, 0.7547], ["O", 0.3985, 0.5881, 0.6579], ["O", 0.4644, 0.7343, 0.8804], ["O", 0.3284, 0.2004, 0.6163], ["O", 0.7737, 0.22, 0.7786], ["B", 0.0702, 0.0277, 0.7909], ["O", 0.8124, 0.1783, 0.6146], ["Sc", 0.4998, 0.2462, 0.6434], ["O", 0.6114, 0.3324, 0.8329], ["O", 0.0505, 0.6606, 0.9225], ["B", 0.1791, 0.8809, 0.7693], ["O", 0.3592, 0.0393, 0.879], ["O", 0.5244, 0.7119, 0.8351], ["O", 0.3866, 0.1116, 0.8089], ["O", 0.8396, 0.3612, 0.8367], ["O", 0.6425, 0.4632, 0.6537], ["O", 0.0738, 0.4266, 0.8298], ["O", 0.1722, 0.1096, 0.8128], ["B", 0.4043, 0.9619, 0.6421], ["B", 0.6632, 0.823, 0.7138], ["O", 0.4493, 0.9435, 0.6994], ["B", 0.2382, 0.9909, 0.8927], ["O", 0.1226, 0.7871, 0.9626], ["B", 0.2366, 0.7045, 0.6333], ["B", 0.7404, 0.3904, 0.8449], ["B", 0.5917, 0.4489, 0.7375], ["O", 0.5175, 0.4069, 0.7116], ["B", 0.8384, 0.9178, 0.9444], ["B", 0.7022, 0.4903, 0.629], ["B", 0.5865, 0.7021, 0.9532], ["B", 0.7229, 0.2493, 0.6881], ["O", 0.6379, 0.0829, 0.8162], ["O", 0.8491, 0.0366, 0.9322], ["O", 0.8158, 0.6234, 0.9632], ["O", 0.5898, 0.6494, 0.9282], ["O", 0.107, 0.9481, 0.7715], ["O", 0.9373, 0.9366, 0.805], ["B", 0.8388, 0.5328, 0.7543], ["O", 0.1608, 0.7447, 0.6163], ["B", 0.3956, 0.5848, 0.63]]}, "structure_after_r2scan": {"lattice_angstrom": [[9.567, 5.524, 0.0], [-9.567, 5.524, 0.0], [0.0, 0.0, 48.419]], "sites_fractional": [["Ga", 0.0049, 0.5008, 0.5759], ["Ga", 0.1689, 0.8267, 0.5824], ["Ga", 0.0019, 0.001, 0.5822], ["Ga", 0.1675, 0.3293, 0.579], ["Ga", 0.3346, 0.6644, 0.5784], ["Ga", 0.3333, 0.1676, 0.5784], ["Ga", 0.4947, 0.5037, 0.5791], ["Ga", 0.6788, 0.8351, 0.5796], ["Ga", 0.4993, 0.0043, 0.5818], ["Ga", 0.6683, 0.3374, 0.5776], ["Ga", 0.8302, 0.6676, 0.5791], ["Ga", 0.8322, 0.1692, 0.5783], ["N", 0.1698, 0.6654, 0.565], ["N", 0.3306, 0.9969, 0.5673], ["N", 0.167, 0.1648, 0.5644], ["N", 0.3289, 0.4979, 0.5649], ["N", 0.5063, 0.8374, 0.569], ["N", 0.5, 0.3375, 0.566], ["N", 0.6651, 0.664, 0.5649], ["N", 0.8393, 0.0063, 0.5661], ["N", 0.6624, 0.1674, 0.566], ["N", 0.8392, 0.504, 0.5663], ["N", 0.0022, 0.8315, 0.5687], ["N", 0.003, 0.3347, 0.5659], ["Ga", 0.1676, 0.6675, 0.5252], ["Ga", 0.3326, 0.9993, 0.5267], ["Ga", 0.1664, 0.1661, 0.5255], ["Ga", 0.3325, 0.4991, 0.5254], ["Ga", 0.5018, 0.8349, 0.527], ["Ga", 0.499, 0.334, 0.5259], ["Ga", 0.6661, 0.6661, 0.5254], ["Ga", 0.8354, 0.001, 0.5262], ["Ga", 0.6653, 0.1659, 0.5259], ["Ga", 0.834, 0.5011, 0.5254], ["Ga", 0.0013, 0.8343, 0.5273], ["Ga", 0.0012, 0.333, 0.5255], ["N", 0.0, 0.5, 0.5126], ["N", 0.1667, 0.8333, 0.5126], ["N", 0.0, 0.0, 0.5126], ["N", 0.1667, 0.3333, 0.5126], ["N", 0.3333, 0.6667, 0.5126], ["N", 0.3333, 0.1667, 0.5126], ["N", 0.5, 0.5, 0.5126], ["N", 0.6667, 0.8333, 0.5126], ["N", 0.5, 0.0, 0.5126], ["N", 0.6667, 0.3333, 0.5126], ["N", 0.8333, 0.6667, 0.5126], ["N", 0.8333, 0.1667, 0.5126], ["Ga", 0.0, 0.5, 0.4722], ["Ga", 0.1667, 0.8333, 0.4722], ["Ga", 0.0, 0.0, 0.4722], ["Ga", 0.1667, 0.3333, 0.4722], ["Ga", 0.3333, 0.6667, 0.4722], ["Ga", 0.3333, 0.1667, 0.4722], ["Ga", 0.5, 0.5, 0.4722], ["Ga", 0.6667, 0.8333, 0.4722], ["Ga", 0.5, 0.0, 0.4722], ["Ga", 0.6667, 0.3333, 0.4722], ["Ga", 0.8333, 0.6667, 0.4722], ["Ga", 0.8333, 0.1667, 0.4722], ["N", 0.1667, 0.6667, 0.459], ["N", 0.3333, 1.0, 0.459], ["N", 0.1667, 0.1667, 0.459], ["N", 0.3333, 0.5, 0.459], ["N", 0.5, 0.8333, 0.459], ["N", 0.5, 0.3333, 0.459], ["N", 0.6667, 0.6667, 0.459], ["N", 0.8333, 1.0, 0.459], ["N", 0.6667, 0.1667, 0.459], ["N", 0.8333, 0.5, 0.459], ["N", 0.0, 0.8333, 0.459], ["N", 1.0, 0.3333, 0.459], ["Ga", 0.1667, 0.6667, 0.4186], ["Ga", 0.3333, 1.0, 0.4186], ["Ga", 0.1667, 0.1667, 0.4186], ["Ga", 0.3333, 0.5, 0.4186], ["Ga", 0.5, 0.8333, 0.4186], ["Ga", 0.5, 0.3333, 0.4186], ["Ga", 0.6667, 0.6667, 0.4186], ["Ga", 0.8333, 1.0, 0.4186], ["Ga", 0.6667, 0.1667, 0.4186], ["Ga", 0.8333, 0.5, 0.4186], ["Ga", 0.0, 0.8333, 0.4186], ["Ga", 1.0, 0.3333, 0.4186], ["N", 0.0, 0.5, 0.4053], ["N", 0.1667, 0.8333, 0.4053], ["N", 0.0, 0.0, 0.4053], ["N", 0.1667, 0.3333, 0.4053], ["N", 0.3333, 0.6667, 0.4053], ["N", 0.3333, 0.1667, 0.4053], ["N", 0.5, 0.5, 0.4053], ["N", 0.6667, 0.8333, 0.4053], ["N", 0.5, 0.0, 0.4053], ["N", 0.6667, 0.3333, 0.4053], ["N", 0.8333, 0.6667, 0.4053], ["N", 0.8333, 0.1667, 0.4053], ["Ga", 0.0, 0.5, 0.3649], ["Ga", 0.1667, 0.8333, 0.3649], ["Ga", 0.0, 0.0, 0.3649], ["Ga", 0.1667, 0.3333, 0.3649], ["Ga", 0.3333, 0.6667, 0.3649], ["Ga", 0.3333, 0.1667, 0.3649], ["Ga", 0.5, 0.5, 0.3649], ["Ga", 0.6667, 0.8333, 0.3649], ["Ga", 0.5, 0.0, 0.3649], ["Ga", 0.6667, 0.3333, 0.3649], ["Ga", 0.8333, 0.6667, 0.3649], ["Ga", 0.8333, 0.1667, 0.3649], ["N", 0.1667, 0.6667, 0.3517], ["N", 0.3333, 1.0, 0.3517], ["N", 0.1667, 0.1667, 0.3517], ["N", 0.3333, 0.5, 0.3517], ["N", 0.5, 0.8333, 0.3517], ["N", 0.5, 0.3333, 0.3517], ["N", 0.6667, 0.6667, 0.3517], ["N", 0.8333, 1.0, 0.3517], ["N", 0.6667, 0.1667, 0.3517], ["N", 0.8333, 0.5, 0.3517], ["N", 0.0, 0.8333, 0.3517], ["N", 1.0, 0.3333, 0.3517], ["H", 0.3333, 1.0, 0.3306], ["H", 0.1667, 0.1667, 0.3306], ["H", 0.3333, 0.5, 0.3306], ["H", 0.5, 0.8333, 0.3306], ["H", 0.6667, 0.6667, 0.3306], ["H", 0.6667, 0.1667, 0.3306], ["H", 0.8333, 0.5, 0.3306], ["H", 0.0, 0.8333, 0.3306], ["H", 1.0, 0.3333, 0.3306], ["Ga", 0.9968, 0.4954, 0.003], ["Ga", 0.1591, 0.8254, 0.0024], ["Ga", 0.998, 0.9965, 0.998], ["Ga", 0.1643, 0.3396, 0.9985], ["Ga", 0.3344, 0.666, 0.9983], ["Ga", 0.3378, 0.1669, 0.0002], ["Ga", 0.5014, 0.5069, 0.0006], ["Ga", 0.6719, 0.8308, 0.0003], ["Ga", 0.4946, 0.9963, 0.0008], ["Ga", 0.6644, 0.3328, 0.0004], ["Ga", 0.8312, 0.665, 0.0016], ["Ga", 0.8304, 0.1676, 0.0006], ["N", 0.167, 0.6626, 0.0135], ["N", 0.3272, 0.9937, 0.0137], ["N", 0.1668, 0.1681, 0.01], ["N", 0.332, 0.5015, 0.0132], ["N", 0.5042, 0.8337, 0.0122], ["N", 0.4997, 0.3374, 0.0129], ["N", 0.6693, 0.6675, 0.015], ["N", 0.8348, 0.0012, 0.0124], ["N", 0.6597, 0.1636, 0.0129], ["N", 0.832, 0.4985, 0.0153], ["N", 0.9969, 0.8332, 0.0139], ["N", 0.9977, 0.3313, 0.0145], ["Ga", 0.1673, 0.6658, 0.0539], ["Ga", 0.3326, 0.9993, 0.054], ["Ga", 0.1663, 0.1672, 0.0524], ["Ga", 0.3329, 0.5003, 0.0533], ["Ga", 0.5007, 0.8329, 0.0532], ["Ga", 0.5005, 0.3348, 0.0535], ["Ga", 0.6671, 0.6667, 0.0544], ["Ga", 0.8337, 1.0, 0.0532], ["Ga", 0.6659, 0.1666, 0.0536], ["Ga", 0.833, 0.5, 0.0546], ["Ga", 0.999, 0.8335, 0.054], ["Ga", 0.0002, 0.3331, 0.0542], ["N", 0.0, 0.5, 0.0669], ["N", 0.1667, 0.8333, 0.0669], ["N", 0.0, 0.0, 0.0669], ["N", 0.1667, 0.3333, 0.0669], ["N", 0.3333, 0.6667, 0.0669], ["N", 0.3333, 0.1667, 0.0669], ["N", 0.5, 0.5, 0.0669], ["N", 0.6667, 0.8333, 0.0669], ["N", 0.5, 0.0, 0.0669], ["N", 0.6667, 0.3333, 0.0669], ["N", 0.8333, 0.6667, 0.0669], ["N", 0.8333, 0.1667, 0.0669], ["Ga", 0.0, 0.5, 0.1073], ["Ga", 0.1667, 0.8333, 0.1073], ["Ga", 0.0, 0.0, 0.1073], ["Ga", 0.1667, 0.3333, 0.1073], ["Ga", 0.3333, 0.6667, 0.1073], ["Ga", 0.3333, 0.1667, 0.1073], ["Ga", 0.5, 0.5, 0.1073], ["Ga", 0.6667, 0.8333, 0.1073], ["Ga", 0.5, 0.0, 0.1073], ["Ga", 0.6667, 0.3333, 0.1073], ["Ga", 0.8333, 0.6667, 0.1073], ["Ga", 0.8333, 0.1667, 0.1073], ["N", 0.1667, 0.6667, 0.1205], ["N", 0.3333, 1.0, 0.1205], ["N", 0.1667, 0.1667, 0.1205], ["N", 0.3333, 0.5, 0.1205], ["N", 0.5, 0.8333, 0.1205], ["N", 0.5, 0.3333, 0.1205], ["N", 0.6667, 0.6667, 0.1205], ["N", 0.8333, 1.0, 0.1205], ["N", 0.6667, 0.1667, 0.1205], ["N", 0.8333, 0.5, 0.1205], ["N", 0.0, 0.8333, 0.1205], ["N", 1.0, 0.3333, 0.1205], ["Ga", 0.1667, 0.6667, 0.1609], ["Ga", 0.3333, 1.0, 0.1609], ["Ga", 0.1667, 0.1667, 0.1609], ["Ga", 0.3333, 0.5, 0.1609], ["Ga", 0.5, 0.8333, 0.1609], ["Ga", 0.5, 0.3333, 0.1609], ["Ga", 0.6667, 0.6667, 0.1609], ["Ga", 0.8333, 1.0, 0.1609], ["Ga", 0.6667, 0.1667, 0.1609], ["Ga", 0.8333, 0.5, 0.1609], ["Ga", 0.0, 0.8333, 0.1609], ["Ga", 1.0, 0.3333, 0.1609], ["N", 0.0, 0.5, 0.1741], ["N", 0.1667, 0.8333, 0.1741], ["N", 0.0, 0.0, 0.1741], ["N", 0.1667, 0.3333, 0.1741], ["N", 0.3333, 0.6667, 0.1741], ["N", 0.3333, 0.1667, 0.1741], ["N", 0.5, 0.5, 0.1741], ["N", 0.6667, 0.8333, 0.1741], ["N", 0.5, 0.0, 0.1741], ["N", 0.6667, 0.3333, 0.1741], ["N", 0.8333, 0.6667, 0.1741], ["N", 0.8333, 0.1667, 0.1741], ["Ga", 0.0, 0.5, 0.2146], ["Ga", 0.1667, 0.8333, 0.2146], ["Ga", 0.0, 0.0, 0.2146], ["Ga", 0.1667, 0.3333, 0.2146], ["Ga", 0.3333, 0.6667, 0.2146], ["Ga", 0.3333, 0.1667, 0.2146], ["Ga", 0.5, 0.5, 0.2146], ["Ga", 0.6667, 0.8333, 0.2146], ["Ga", 0.5, 0.0, 0.2146], ["Ga", 0.6667, 0.3333, 0.2146], ["Ga", 0.8333, 0.6667, 0.2146], ["Ga", 0.8333, 0.1667, 0.2146], ["N", 0.1667, 0.6667, 0.2278], ["N", 0.3333, 1.0, 0.2278], ["N", 0.1667, 0.1667, 0.2278], ["N", 0.3333, 0.5, 0.2278], ["N", 0.5, 0.8333, 0.2278], ["N", 0.5, 0.3333, 0.2278], ["N", 0.6667, 0.6667, 0.2278], ["N", 0.8333, 1.0, 0.2278], ["N", 0.6667, 0.1667, 0.2278], ["N", 0.8333, 0.5, 0.2278], ["N", 0.0, 0.8333, 0.2278], ["N", 1.0, 0.3333, 0.2278], ["H", 0.3333, 1.0, 0.2488], ["H", 0.1667, 0.1667, 0.2488], ["H", 0.3333, 0.5, 0.2488], ["H", 0.5, 0.8333, 0.2488], ["H", 0.6667, 0.6667, 0.2488], ["H", 0.6667, 0.1667, 0.2488], ["H", 0.8333, 0.5, 0.2488], ["H", 0.0, 0.8333, 0.2488], ["H", 1.0, 0.3333, 0.2488], ["B", 0.668, 0.0665, 0.8374], ["O", 0.2566, 0.7113, 0.8978], ["O", 0.2929, 0.9907, 0.929], ["O", 0.4583, 0.172, 0.7066], ["B", 0.8706, 0.0714, 0.7127], ["B", 0.0911, 0.4792, 0.6555], ["O", 0.0117, 0.2533, 0.9296], ["O", 0.7504, 0.7898, 0.8223], ["B", 0.884, 0.8458, 0.811], ["O", 0.7118, 0.3728, 0.9637], ["B", 0.1513, 0.6179, 0.9132], ["O", 0.3801, 0.3324, 0.8298], ["B", 0.4584, 0.0203, 0.8613], ["O", 0.2745, 0.8992, 0.7972], ["O", 0.8694, 0.6418, 0.7724], ["O", 0.273, 0.5213, 0.8019], ["O", 0.9683, 0.5328, 0.7447], ["O", 0.7891, 0.9429, 0.7012], ["O", 0.7139, 0.7332, 0.6559], ["O", 0.7382, 0.716, 0.8802], ["B", 0.686, 0.5936, 0.865], ["B", 0.3835, 0.0483, 0.9507], ["B", 0.4189, 0.4521, 0.7615], ["B", 0.7323, 0.7366, 0.9068], ["Sc", 0.382, 0.7496, 0.69], ["O", 0.2654, 0.696, 0.7206], ["O", 0.4855, 0.5569, 0.6149], ["O", 0.3928, 0.1548, 0.965], ["O", 0.4671, 0.8478, 0.9216], ["O", 0.9091, 0.1949, 0.6569], ["O", 0.4512, 0.974, 0.9605], ["O", 0.1507, 0.9452, 0.8921], ["O", 0.6434, 0.8706, 0.7411], ["O", 0.6838, 0.0258, 0.7774], ["O", 0.9989, 0.4154, 0.6333], ["B", 0.7553, 0.7465, 0.6306], ["O", 0.8533, 0.8357, 0.921], ["O", 0.1316, 0.4951, 0.9217], ["B", 0.4317, 0.7061, 0.8505], ["O", 0.165, 0.4116, 0.9644], ["B", 0.3063, 0.1967, 0.8188], ["O", 0.4019, 0.0553, 0.6626], ["O", 0.5633, 0.7321, 0.7012], ["O", 0.9994, 0.5878, 0.8048], ["O", 0.9419, 0.7604, 0.8148], ["O", 0.7515, 0.5096, 0.7327], ["B", 0.6698, 0.8449, 0.8298], ["O", 0.4792, 0.0433, 0.6186], ["O", 0.8246, 0.3034, 0.706], ["Sc", 0.9426, 0.3441, 0.7448], ["O", 0.8461, 0.2068, 0.9646], ["B", 0.5139, 0.4072, 0.8381], ["O", 0.7851, 0.6353, 0.6182], ["O", 0.1717, 0.2946, 0.616], ["O", 0.9661, 0.5275, 0.9639], ["O", 0.4094, 0.5699, 0.7622], ["O", 0.9891, 0.1798, 0.701], ["B", 0.9734, 0.4863, 0.8234], ["O", 0.3702, 0.9296, 0.8418], ["O", 0.3212, 0.6419, 0.6168], ["Sc", 0.5619, 0.5755, 0.6771], ["O", 0.2702, 0.678, 0.7697], ["B", 0.2152, 0.5298, 0.8257], ["O", 0.6652, 0.3808, 0.6141], ["O", 0.8317, 0.1035, 0.7376], ["O", 0.2185, 0.8415, 0.7498], ["B", 0.9093, 0.2686, 0.6343], ["O", 0.2965, 0.6054, 0.848], ["B", 0.1018, 0.3853, 0.9393], ["B", 0.4191, 0.8397, 0.9473], ["B", 0.2502, 0.7365, 0.7466], ["O", 0.7234, 0.9802, 0.8378], ["O", 0.4061, 0.3054, 0.6738], ["B", 0.4406, 0.0563, 0.6916], ["O", 0.1282, 0.3695, 0.7504], ["O", 0.7769, 0.8439, 0.6112], ["O", 0.9747, 0.9549, 0.9602], ["B", 0.9374, 0.6634, 0.7971], ["B", 0.3334, 0.9821, 0.8191], ["O", 0.3102, 0.3201, 0.7616], ["B", 0.7371, 0.1567, 0.79], ["B", 0.312, 0.5864, 0.7767], ["O", 0.6675, 0.25, 0.665], ["O", 0.3462, 0.7238, 0.9622], ["O", 0.5537, 0.4713, 0.7599], ["O", 0.0716, 0.1471, 0.767], ["B", 0.4585, 0.2919, 0.6982], ["O", 0.7762, 0.5443, 0.8623], ["O", 0.5975, 0.0757, 0.8605], ["O", 0.1767, 0.6203, 0.6563], ["Sc", 0.0572, 0.8727, 0.9264], ["B", 0.4003, 0.7685, 0.8982], ["B", 0.1907, 0.1812, 0.6186], ["O", 0.7078, 0.8049, 0.9624], ["O", 0.0849, 0.0462, 0.6164], ["B", 0.8929, 0.1603, 0.9435], ["B", 0.8173, 0.5015, 0.962], ["B", 0.1672, 0.2789, 0.7599], ["O", 0.3706, 0.8358, 0.6478], ["O", 0.5117, 0.5683, 0.9654], ["B", 0.0507, 0.6596, 0.9521], ["O", 0.0941, 0.3992, 0.6769], ["O", 0.5531, 0.5238, 0.8551], ["B", 0.9983, 0.2578, 0.6787], ["B", 0.7202, 0.9998, 0.7528], ["O", 0.4093, 0.5964, 0.6582], ["O", 0.4761, 0.7657, 0.8772], ["O", 0.3309, 0.2056, 0.6165], ["O", 0.823, 0.2769, 0.7778], ["B", 0.0871, 0.0574, 0.7869], ["O", 0.8192, 0.2021, 0.6139], ["Sc", 0.5025, 0.2575, 0.6446], ["O", 0.6154, 0.375, 0.8311], ["O", 0.0584, 0.6665, 0.9235], ["B", 0.2102, 0.9091, 0.7732], ["O", 0.406, 0.0456, 0.8856], ["O", 0.5266, 0.7536, 0.8301], ["O", 0.3728, 0.12, 0.8216], ["O", 0.8466, 0.4122, 0.8363], ["O", 0.6467, 0.4749, 0.6543], ["O", 0.0746, 0.457, 0.8308], ["O", 0.1777, 0.1464, 0.8095], ["B", 0.4167, 0.9733, 0.6424], ["B", 0.6659, 0.8467, 0.7145], ["O", 0.465, 0.9565, 0.6994], ["B", 0.2855, 0.9959, 0.8989], ["O", 0.1148, 0.7854, 0.9646], ["B", 0.2495, 0.7179, 0.634], ["B", 0.7459, 0.4416, 0.8426], ["B", 0.616, 0.4661, 0.7368], ["O", 0.5325, 0.4202, 0.712], ["B", 0.8444, 0.9151, 0.9449], ["B", 0.7045, 0.4997, 0.6295], ["B", 0.611, 0.6716, 0.9504], ["B", 0.7437, 0.2777, 0.6861], ["O", 0.6832, 0.1497, 0.816], ["O", 0.8227, 0.0222, 0.9367], ["O", 0.8192, 0.625, 0.9633], ["O", 0.6164, 0.6585, 0.9226], ["O", 0.1389, 0.9767, 0.7722], ["O", 0.9464, 0.9679, 0.7984], ["B", 0.8685, 0.5618, 0.7505], ["O", 0.1747, 0.7581, 0.6165], ["B", 0.4049, 0.5933, 0.6304]]}, "definitions": "The barrier for holes is the channel's valence edge less the insulator's, and that for electrons is the insulator's conduction edge less the channel's. By our own rule, the glass's valence edge passes over one filled level for every 20 anions, which in oxides usually puts it 0.2 to 0.7 eV under the highest, and with nitrogen can put it further. Its conduction edge passes over up to as many empty levels that are spread over fewer than ten atoms.", "run_times": ["r²SCAN and HSE06 on the channel's crystal (4 atoms): 11 s on 16 vCPUs (Intel Xeon).", "melt, quench and vibrations of the glass with PET-MAD, 6 runs (125 atoms): 2,809 to 3,180 s each on 4 vCPUs (AMD EPYC).", "r²SCAN relaxation of the glass in the DFT code, 6 runs (125 atoms): 286 to 665 s each on 16 vCPUs (AMD EPYC, Intel Xeon).", "levels of the glass in the DFT code, once with HSE06 and twice with dielectric-dependent PBE0, 6 runs (125 atoms): 244 to 574 s each on 16 vCPUs (AMD EPYC, Intel Xeon).", "melt and quench of the insulator on the channel with PET-MAD, 10 runs (312 atoms): 1,058 to 1,781 s each on 16 vCPUs (AMD EPYC).", "r²SCAN relaxation of the stack in the DFT code, 10 runs (402 atoms): 544 to 1,345 s each on 16 vCPUs (Intel Xeon)."]}